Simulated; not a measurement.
{"formula": "Tl2LaPuSe4", "space_group": "P2/m", "property": "effective masses", "method": {"name": "r²SCAN+rVV10 without spin–orbit coupling or phonons, as the bare bands' conductivity masses, averaged over each edge's carriers at 300 K", "program": "The DFT code and BoltzTraP2 26.3.1"}, "notes": ["A carrier's mass is the harmonic mean over directions.", "The distance to the next band is the least at one k-point, among the states within 0.1 eV of the edge.", "The moments are held in their order, which a real crystal may have lost at 300 K. Another order, even of nearly the same energy, can halve or double a heavy mass.", "Values are capped at 50 mₑ. A heavier mass is only rough, and the interpolation's noise can make it far too light.", "In reality an actinide's 5f bands are much changed by spin–orbit coupling and by correlation, which are left out, so the figures for any edge that is made of them are only a rough guide.", "The remaining notes are on the crystal's structure and ground state.", "A partly filled 5f shell has several states in r²SCAN, and a calculation can end in one that is up to 0.1 eV per atom above the lowest, with another gap and another ranking of the magnetic orders.", "r²SCAN puts the filled 5f levels of plutonium too high and the empty ones too low, so the real gap may be much wider than r²SCAN's.", "r²SCAN+rVV10 can choose the wrong magnetic order, or give one to a crystal that really has none."], "caution": "Some of these results are doubtful; see the notes after them.", "values": {"electron_mass_mₑ": 24, "electron_masses_by_direction_mₑ": {"along b": 8.6, "normal to the ab plane": "over 50", "along a": "over 50"}, "electron_density_of_states_mass_mₑ": 20, "effective_density_of_conduction_states_at_300_K_per_cm3": 2.3e+21, "distance_to_the_next_conduction_band_of_its_spin_eV": 0.0, "hole_mass_mₑ": 24, "hole_masses_by_direction_mₑ": {"along b": 11, "at 14° from c": 47, "at 14° from the normal to the bc plane": "over 50"}, "hole_density_of_states_mass_mₑ": 11, "effective_density_of_valence_states_at_300_K_per_cm3": 9e+20, "distance_to_the_next_valence_band_of_its_spin_eV": 0.04}, "structure": {"cell": {"a": 7.507, "b": 4.315, "c": 8.002, "beta": 108.16}, "sites": [["Tl", "1a", 0, 0, 0], ["Tl", "1e", 0.5, 0.5, 0], ["La", "1f", 0, 0.5, 0.5], ["Pu", "1g", 0.5, 0, 0.5], ["Se", "2m", 0.2439, 0, 0.7135], ["Se", "2n", 0.2696, 0.5, 0.2901]], "relaxed_in": "r²SCAN+rVV10", "starting_structure": "a calculated one from the Alexandria database"}, "ground_state": {"method": "r²SCAN+rVV10", "program": "dft", "energy_above_hull_meV_per_atom": 1, "magnetic_order": "antiferromagnetic"}, "notes_on_the_results": {"notes": ["Electrons: 8.55 mₑ along b, 240 normal to the ab plane and 290 along a, with a harmonic mean of 24.1. Their density-of-states mass, with all bands and valleys, is 20.3 mₑ. At the edge's own wavevector, the next band of its spin lies 0.01 eV higher. Among the states within 0.1 eV of the edge, that vertical distance falls to zero.", "Holes: 10.9 mₑ along b, 46.7 at 14° from c and 93 at 14° from the normal to the bc plane, with a harmonic mean of 24.2. Their density-of-states mass, with all bands and valleys, is 10.9 mₑ. At the edge's own wavevector, the next band of its spin lies 0.10 eV lower. Among the states within 0.1 eV of the edge, that vertical distance falls to about 0.04 eV.", "The gap of these bands, 0.89 eV, is well under HSE06's, 2.02, so their edges may be other states than the real ones, or have other shapes.", "The magnetic cell is twice as large as the crystal's primitive cell. That folds the bands, so the next band can be the same one, brought from another wavevector.", "The remaining notes are on the crystal's structure and ground state.", "The ground state's moments on plutonium are the spins alone, without the orbital moments that spin–orbit coupling brings. The real moments on plutonium, and their order, may be quite different, or they may vanish."], "on_the_method": {"known_error": "We have no test on magnets or on bands as narrow as its electrons' and holes', whose masses depend strongly on the functional, and whose real carriers often hop as small polarons."}}, "run_times": {"this_property": ["r²SCAN+rVV10 single point with band energies, 5 runs (16 atoms, 80 k-points, spin-polarised): from 4.1 min (bands at 39 k-points) to 12 min (bands at 320 k-points) on 16 vCPUs (Intel Xeon), summing to 38 min.", "BoltzTraP2, band interpolation and Boltzmann transport (16 atoms, 12 bands, 196 irreducible k-points): 4 s on 4 vCPUs (Intel Xeon).", "Together these used 10 vCPU-hours."]}}